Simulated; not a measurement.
{"formula": "SrLaAgSeS2", "space_group": "Cmcm", "property": "spin–orbit splittings at the band edges", "method": {"name": "r²SCAN with spin–orbit coupling", "program": "dft", "known_error": "In our tests on 11 semiconductors with no atom heavier than tellurium, r²SCAN's split-off energies were typically 5% under the measured ones (in Carrier and Wei, arXiv:cond-mat/0403409), while its gaps are usually too narrow, and its spin splittings have had only one test against measurement (Sakano et al., arXiv:1205.3005)."}, "notes": ["The bands, and so the gap, were made self-consistent with spin–orbit coupling, with no atom moved.", "The crystal has an inversion, which with time reversal keeps every level twofold, so no band's spins are split.", "Coordinates of k are in the reciprocal axes of the conventional cell.", "The remaining notes are on the crystal's structure and ground state.", "r²SCAN+rVV10 puts Cu's and Ag's filled d levels too high, so such a compound's gap is typically 0.6 to 1.1 eV too narrow, and can close."], "values": {"r²SCAN_gap_without_the_coupling_eV": 2.18, "r²SCAN_gap_with_the_coupling_eV": 2.14, "valence_top_at": "Γ", "conduction_bottom_at": "zone-boundary point k = (0, 1, 0)", "valence_split_off_energy_eV": 0.12, "valence_spin_splitting_meV": 0, "valence_spin_splitting_coefficient_α_eV_Å": 0, "conduction_spin_splitting_meV": 0, "conduction_spin_splitting_coefficient_α_eV_Å": 0}, "structure": {"cell": {"a": 4.162, "b": 13.539, "c": 11.029}, "sites": [["Ag", "4c", 0, 0.4778, 0.25], ["Sr", "4c", 0, 0.7649, 0.25], ["La", "4a", 0, 0, 0], ["Se", "4c", 0, 0.0979, 0.25], ["S", "8f", 0, 0.3621, 0.0721]], "relaxed_in": "r²SCAN+rVV10", "starting_structure": "a calculated one from the Open Quantum Materials Database"}, "ground_state": {"method": "r²SCAN+rVV10", "program": "dft", "energy_above_hull_meV_per_atom": 67, "magnetic_order": "none"}, "notes_on_the_results": {"notes": ["Without the coupling, the valence edge at Γ has three levels within 130 meV. With it, the second pair of levels there lies 53 meV lower than the first, and the third 196 meV lower. That fits one threefold level which the crystal field has split, with a split-off energy of 119 meV, though the levels' orbitals weren't examined.", "Without the coupling, the conduction edge isn't a threefold level that lies clear of the other bands, so it gets no split-off energy."]}, "run_times": {"this_property": ["r²SCAN single point, 2 runs (12 atoms): 13 s (40 k-points) and 24 s (144 k-points) on 4 vCPUs (AMD EPYC).", "r²SCAN single point with band energies, 2 runs (12 atoms, 40 k-points): 13 s (bands at 8 k-points) and 32 s (bands at 52 k-points) on 4 vCPUs (AMD EPYC).", "r²SCAN+SOC single point with band energies (12 atoms, 40 k-points, with a search for the band edges over many further k-points): 33 s on 16 vCPUs (AMD EPYC).", "Together these used 14 vCPU-minutes."]}}